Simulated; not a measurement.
{"formula": "Hf2Pd9Zn", "space_group": "P4/mmm", "property": "Bader charges", "method": {"name": "r²SCAN, with Bader's analysis of the density", "program": "our DFT code", "known_error": "In our tests on over 100 crystals, our DFT code's and VASP's mean charges of an element differed by 0.01 e in the median, and by about 0.3 e at most, in perchlorates, where our DFT code's match a calculation with all the electrons."}, "notes": ["Sites are numbered by element in the order of the structure's list, and are given only where an element's atoms differ by 0.05 e or more.", "A Bader charge is not an oxidation state: in a salt it's usually smaller, and in an alloy it also counts how the atoms share the space.", "Our own script averages the atoms' charges, and gives any maximum of the density on a bond between two like atoms of a non-metal or metalloid to those atoms.", "Electrons between the atoms, as in an electride, count as an atom's unless the density has a maximum there.", "The values leave out spin–orbit coupling."], "values": {"mean_charges_e": {"Hf": 1.85, "Pd": -0.47, "Zn": 0.52}, "charges_of_unlike_sites_e": {"Pd1": -0.24, "Pd2": -0.57, "Pd3": -0.57, "Pd4": -0.43}, "mean_basin_volumes_Å3": {"Hf": 12.3, "Pd": 16.5, "Zn": 11.8}}, "structure": {"cell": {"a": 3.969, "c": 11.736}, "sites": [["Hf", "2g", 0, 0, 0.3256], ["Pd", "1c", 0.5, 0.5, 0], ["Pd", "2e", 0, 0.5, 0.5], ["Pd", "2h", 0.5, 0.5, 0.3328], ["Pd", "4i", 0, 0.5, 0.164], ["Zn", "1a", 0, 0, 0]], "relaxed_in": "r²SCAN", "starting_structure": "a calculated one from the Alexandria database"}, "ground_state": {"method": "r²SCAN", "program": "our DFT code", "energy_above_hull_meV_per_atom": 5, "magnetic_order": "none"}, "run_times": {"this_property": ["Our DFT code, r²SCAN single point with Bader charges (12 atoms, 486 k-points): 45 s on 4 vCPUs (AMD EPYC)."]}}